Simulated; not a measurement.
{"formula": "Sr3Ca2(PO4)3F", "space_group": "P1", "property": "band gap", "method": {"name": "HSE06, without phonons or spin–orbit coupling, but for the values that name the coupling", "program": "dft"}, "values": {"band_gap_eV": 7.26, "gap_type": "direct", "valence_top_at": "Γ", "conduction_bottom_at": "Γ", "least_direct_gap_eV": 7.26, "band_gap_with_spin_orbit_eV": 7.25}, "structure": {"cell": {"a": 7.127, "b": 9.553, "c": 9.577, "alpha": 119.84, "beta": 90.12, "gamma": 90.12}, "sites": [["Sr", "1a", 0, 0, 0], ["Sr", "1a", -0.002, 0.7781, 0.2656], ["Sr", "1a", 0.2501, 0.3508, 0.92], ["Sr", "1a", 0.4962, 0.0334, 0.4917], ["Sr", "1a", 0.7506, 0.6848, 0.5826], ["Sr", "1a", 1.0061, 0.2757, 0.4914], ["Ca", "1a", 0.2522, 0.6954, 0.5829], ["Ca", "1a", 0.5054, 0.2616, 0.2432], ["Ca", "1a", 0.5008, 0.7635, 0.994], ["Ca", "1a", 0.7469, 0.3535, 0.9189], ["P", "1a", -0.0004, 0.0522, 0.6542], ["P", "1a", 0.005, 0.6193, 0.8806], ["P", "1a", 0.0064, 0.3863, 0.2226], ["P", "1a", 0.5064, 0.4157, 0.6178], ["P", "1a", 0.504, 0.9861, 0.8508], ["P", "1a", 0.5019, 0.6465, 0.2801], ["O", "1a", 0.0198, 0.6769, 0.7566], ["O", "1a", 0.0149, 0.869, 0.5892], ["O", "1a", 0.0248, 0.5103, 0.4036], ["O", "1a", 0.1804, 0.1174, 0.6188], ["O", "1a", 0.1857, 0.2828, 0.1603], ["O", "1a", 0.1832, 0.6658, 0.9867], ["O", "1a", 0.3284, 0.7566, 0.33], ["O", "1a", 0.3489, 0.3248, 0.4947], ["O", "1a", 0.3318, 0.9356, 0.9125], ["O", "1a", 0.4872, 0.9054, 0.6659], ["O", "1a", 0.471, 0.5995, 0.7086], ["O", "1a", 0.4881, 0.5436, 0.3636], ["O", "1a", 0.519, 0.1717, 0.9325], ["O", "1a", 0.5203, 0.3526, 0.7376], ["O", "1a", 0.5144, 0.5408, 0.0955], ["O", "1a", 0.6864, 0.3828, 0.5182], ["O", "1a", 0.6777, 0.9141, 0.8879], ["O", "1a", 0.6766, 0.7552, 0.3469], ["O", "1a", 0.8352, 0.0873, 0.572], ["O", "1a", 0.8383, 0.2729, 0.1941], ["O", "1a", 0.8341, 0.6983, 0.9914], ["O", "1a", 0.9708, 0.1429, 0.8384], ["O", "1a", 0.9821, 0.434, 0.7945], ["O", "1a", 0.9772, 0.4742, 0.1255], ["F", "1a", 0.0531, 0.0189, 0.256], ["F", "1a", 0.5343, 0.0112, 0.2254]], "relaxed_in": "r²SCAN", "starting_structure": "a calculated one from the Materials Project"}, "ground_state": {"method": "r²SCAN", "program": "dft", "energy_above_hull_meV_per_atom": 4, "band_gap_eV": 6.19, "magnetic_order": "none"}, "notes_on_the_results": {"notes": ["The gap with spin–orbit coupling is HSE06's, less the 0.01 eV that the coupling takes from the gap in r²SCAN on this structure."], "on_the_method": {"known_error": "In our tests on 19 crystals other than halides to which it gave over 6 eV, HSE06 missed the measured gap, mostly an edge of absorption, by 0.65 eV on average, and was usually too narrow."}}, "run_times": {"this_property": ["HSE06 single point with band energies (42 atoms, 12 k-points, bands at 6 k-points): 68 s on 16 vCPUs (AMD EPYC).", "r²SCAN+SOC single point with band energies (42 atoms, 24 k-points, with a search for the band edges over many further k-points): 4.9 min on 16 vCPUs (AMD EPYC).", "Together these used 96 vCPU-minutes.", "Of these, the runs added for a study of the band edges with spin–orbit coupling (methods run: r²SCAN+SOC) used 78 vCPU-minutes.", "A calculation may also rest on runs that weren't added for it."]}}